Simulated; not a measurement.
{"film": "amorphous In–Zn oxide (In:Zn = 2:1)", "defect": "an added water molecule", "series": "Water molecules in amorphous In–Zn oxide (In:Zn = 2:1), from site to site", "method": "Plane-wave PAW DFT in our DFT code, at the one k-point (¼, ¼, ¼) and at the film's own fixed lattice. r²SCAN found the structures, with the middle of a smooth cutoff at 330 eV in the searches and then at 540 eV. HSE06, DD-PBE0 and HISS are single points at those structures, at 510 eV. DD-PBE0 has 1/ε∞ = 0.246 of exact exchange, by the film's calculated ε∞, and HISS is a double range-separated hybrid. An even number of electrons was relaxed without spin, and then tested for a lower magnetic state in r²SCAN, but not in the hybrids. \"HSE06, relaxed\" is no single point, but has each structure converged again in HSE06. At each charge DFT relaxed starting structures about the site. Where a first round of those gave a form of the wanted sort, with an even number of electrons, a learned potential proposed more. The lowest form of that sort was taken, which needn't be the lowest in the cell. Where hops were searched, it then settled, step by step, into any lower minimum that it reaches with its charge kept, either over less than 0.2 eV or, if that minimum is no hop away, by a way no higher than its lowest hop. The film wasn't annealed about it. Only the neutral molecule was searched, whole or split into two hydroxyls. For those, each H in turn was also tried on every O within 6 Å of the chosen one, so they needn't be neighbours. The first starts lay within about 3.5 Å of the chosen O, and were followed wherever they relaxed to. No dispersion correction was added, which would lower a molecule's energy in the film. Its turning and rattling are treated as harmonic vibrations, which is crude in a wide void. A formation energy counts from the free molecule at rest. The edges are from a 2×2×2 mesh through Γ. Electrons that spread over more than a quarter of the atoms are the band's, and give no value. Atoms' charges and spins, lengths and harmonic wavenumbers are r²SCAN's, the last with all but the defect's own atoms held. A free energy adds the ideal gases, those atoms' modes and an O₂'s spin states, less the chosen O's three modes for each O of the film that those atoms include or replace, and no other change in the film's vibrations or edges. To see whether the glass itself had relaxed, each of r²SCAN's forms was undone and relaxed, which can miss a gain. A form one hop away wasn't, and may include one. It's the end of a hop that was recorded, and others may end lower. In, Ga and Zn count as bonded to O, F or N within 2.65, 2.35 and 2.5 Å, and to Cl within 0.35 more. Two anions are bonded within 2.1 Å, or 2.3 with Cl. A metal's count of O leaves out an added O₂. Its bond to O is broken or made if it passes that length by 0.15 Å on both sides. Coordinates are in Å from the middle of the defect's anions, or from the O that has most of a lone hole, as are a form's distances to the chosen site and to other forms. The film's change leaves out any atom that is added or taken out, with its bonds.", "film's_making": "The film is modelled by 8 cubic, periodic and stoichiometric cells of 168 atoms, with no surface and no hydrogen of their own. A learned potential cooled each from a melt, at 30 K/ps from 1,900 to 700 K, at no pressure. Most compositions were cooled more slowly, but those like this one then tend to crystallise. r²SCAN relaxed the cells to zero pressure, though a cube keeps a shear stress of about 1 GPa, and aged them: it put a vacancy (neutral, and +2) or a proton at each O, or a hydride beside each metal atom, relaxed, undid that and relaxed again, and kept any form that was over 0.04 eV lower with no O–O or metal–metal bond. A wider search can still find lower ones. A sputtered or ALD film isn't made so, and its structure may differ.", "known_errors": "At 30 sites of ten such defects in three compositions, r²SCAN's search was repeated with up to twice the starts and other random shakes. Of their 55 forms, 51 kept their energy within 0.05 eV. The other four differed by 0.3 to 0.5 eV (20 to 35% of r²SCAN's mean gap), two each way, so a search can miss a lower form. In cells four times as large, relaxed again in r²SCAN at the lower cutoff and with no new search, 55 formation energies moved by 0.13 eV, and 39 levels by 0.12 (root mean squares; both about 9% of that gap). Those of charged added O, of two holes and of two trapped electrons moved by up to 0.5. At the same structures, 16 r²SCAN levels differed in VASP by 0.04 eV, and 47 formation energies by 0.08 (root mean squares; 3 and 6% of that gap).", "lab_check": "No energy or level of this defect in an amorphous film was compared with a measurement, so those and their trends with composition are unchecked. In crystals, the enthalpies of making Zn(OH)₂, GaOOH and In(OH)₃ from their metals' oxides and water vapour were compared with measured ones, at 298 K and with r²SCAN's harmonic modes. HSE06's were 20% off (0.14 eV for each H₂O; a root mean square), within our bar of 0.2 eV, DD-PBE0's 19%, HISS's 18% and r²SCAN's 6%. HSE06's changes between metals were off by 97% of the measured changes (0.2 eV), which misses our bar of 50%, mostly as it binds GaOOH's water too weakly. The other hybrids' were about as far off, and r²SCAN's by 25%.", "cell": {"atoms": "In48 Zn24 O96", "side_Å": 13.03, "film's_density_g/cm³": 6.48}, "site": "cell 3, site 95, an O that was chosen beside its cell's widest void", "cell's_gap_eV": {"r²SCAN": 0.89, "HSE06": 1.87, "DD-PBE0": 2.52, "HISS": 2.75, "HSE06, relaxed": 1.94}, "charges": [{"charge": "0", "starting_structures": "161", "it_is": "two hydroxyls", "its_anions": [{"atom": "O", "its_metals_(and_how_many_O_each_has)": "Zn at 2.00 Å (4 O), In at 2.17 Å (5 O), In at 2.56 Å (6 O)", "Bader_charge_e": -1.29}, {"atom": "O", "its_metals_(and_how_many_O_each_has)": "Zn at 1.93 Å (4 O), Zn at 1.98 Å (4 O), In at 2.55 Å (6 O)", "Bader_charge_e": -1.3}], "hydrogen": [{"nearest_O_Å": 0.99, "next_O_Å": 1.64, "between_those_O_Å": 2.56, "nearest_O's_metals": "Zn at 1.93 Å (4 O), Zn at 1.98 Å (4 O), In at 2.55 Å (6 O)", "other_H_Å": 6.529, "Bader_charge_e": 0.62}, {"nearest_O_Å": 1.043, "next_O_Å": 1.51, "between_those_O_Å": 2.54, "nearest_O's_metals": "Zn at 2.00 Å (4 O), In at 2.17 Å (5 O), In at 2.56 Å (6 O)", "other_H_Å": 6.529, "Bader_charge_e": 0.62}], "from_the_chosen_site_Å": 3.82, "film's_change": {"furthest_move": "O by 0.87 Å", "move_over_0.5_Å": "3 O and 1 Zn", "bonds_broken": "2 Zn–O", "bonds_made": "1 Zn–O"}, "its_own_atoms'_wavenumbers_cm⁻¹": [3172, 2278, 1266, 1164, 1088, 945, 512, 433, 396, 355, 267, 244], "formation_energy_eV": {"r²SCAN": -1.42, "HSE06": -1.16, "DD-PBE0": -1.17, "HISS": -1.35, "HSE06, relaxed": -1.17}, "to_add_for_a_free_energy_eV": {"against": "0.01 bar of H₂O", "100 °C": 0.83}, "lowest_form_of_the_other_sort": {"it_is": "a whole molecule", "its_anions": [{"atom": "O", "its_metals_(and_how_many_O_each_has)": "Zn at 2.02 Å (4 O), Zn at 2.40 Å (5 O)", "Bader_charge_e": -1.29}], "hydrogen": [{"nearest_O_Å": 1.046, "next_O_Å": 1.46, "between_those_O_Å": 2.48, "nearest_O's_metals": "Zn at 2.02 Å (4 O), Zn at 2.40 Å (5 O)", "other_H_Å": 1.601, "Bader_charge_e": 0.63}, {"nearest_O_Å": 0.996, "next_O_Å": 1.7, "between_those_O_Å": 2.63, "nearest_O's_metals": "Zn at 2.02 Å (4 O), Zn at 2.40 Å (5 O)", "other_H_Å": 1.601, "Bader_charge_e": 0.61}], "from_the_chosen_site_Å": 2.46, "film's_change": {"furthest_move": "O by 0.60 Å", "move_over_0.5_Å": "1 O and 1 Zn", "bonds_broken": "1 Zn–O"}, "its_own_atoms'_wavenumbers_cm⁻¹": [3100, 2243, 1650, 1161, 1148, 771, 425, 273, 247], "formation_energy_eV": {"r²SCAN": -0.79, "HSE06": -0.52, "DD-PBE0": -0.53, "HISS": -0.68, "HSE06, relaxed": -0.52}, "to_add_for_a_free_energy_eV": {"against": "0.01 bar of H₂O", "100 °C": 0.84}}}], "two_hydroxyls_over_the_whole_molecule_eV": {"r²SCAN": -0.62, "HSE06": -0.64, "DD-PBE0": -0.64, "HISS": -0.67, "HSE06, relaxed": -0.65}, "note_on_the_runs": "A run of rough relaxations has up to four, with the time of all and the steps of the longest.", "run_times": ["rough r²SCAN relaxations of a search, in our DFT code, 44 runs (168 to 171 atoms): 55 to 1,769 s each on 4 vCPUs (AMD EPYC, Intel Xeon).", "relaxations with a learned potential, and not DFT (171 atoms): 10 s on one shared H100.", "r²SCAN relaxation and single point, in our DFT code, 3 runs (168 to 171 atoms): 169 to 226 s each on 8 vCPUs (AMD EPYC, Intel Xeon).", "single points in HSE06, DD-PBE0, HISS, with the search for lower states, in our DFT code, 2 runs (171 atoms): 42 to 43 s each on one H100.", "HSE06 relaxation and single point, in our DFT code, 2 runs (171 atoms): 25 to 26 s each on one H100.", "r²SCAN force constants by finite differences, in our DFT code, 3 runs (168 to 171 atoms): 247 to 900 s each on 8 vCPUs (AMD EPYC).", "the molecule H₂O in each method, with its modes, in our DFT code (3 atoms): 147 s on 8 vCPUs (AMD EPYC).", "single points in HSE06, DD-PBE0, HISS, with the search for lower states, in our DFT code (168 atoms): 38 s on one H200.", "HSE06 relaxation and single point, in our DFT code (168 atoms): 24 s on one H200.", "single points in r²SCAN, HSE06, DD-PBE0, HISS, with the search for lower states, in our DFT code (168 atoms): 136 s on one H200.", "single points in HSE06, with the search for lower states, in our DFT code (168 atoms): 44 s on one H200."]}